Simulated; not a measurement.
{"material": "amorphous SiO₂/largely crystalline HfO₂ with an oxide layer of 75% Be and 25% Ca", "family": "dipole layers between amorphous silica and largely crystalline hafnia", "design": {"dopant": "Be", "codopant": "Ca", "share": 25}, "added_cations_1e14_per_cm2": {"Be": 5.44, "Ca": 1.81}, "method": "Learned potentials made this structure. NEP89 quenched the two films, and PET-MAD relaxed them, and then, with every mass set to 25 u, melted the middle of the stack at 5000 K, held it at 3200 K for 4.5 ps, cooled it to 1400 K in 9 ps and then to 100 K, and relaxed it. r²SCAN at 500 eV (PAW, Γ point, dipole correction) then relaxed it for up to 12 steps, towards 0.12 eV/Å. Atoms tagged 0 stayed where the potentials put them, and those tagged 2 moved as one body. The undoped stacks' and crystalline oxides' values were calculated beforehand in the DFT code, with the same PAW files. A threshold shift is the vacuum step of a blank, which is the same stack with a layer of HfO₂, less this stack's.", "check_against_measurements": "This method missed its check: for six elements, differences between mean shifts were 0.32 V off, where 0.25 was allowed and predicting no change gives 0.44. That supports a large change's direction, and not its size. The other quantities are unchecked. No measured shift was compared for Be. No measured shift was compared for Ca.", "limits": "There is no silicon channel, gate metal or fixed charge, and the layer was put at the interface by hand. The potentials have no explicit long-range electrostatics. PET-MAD's energies favour large dipoles more than r²SCAN's do, so it probably exaggerates differences between layers. The slab's free faces can set its gap. The melt's height is fixed by an assumed volume for each oxide, which the added thickness mostly repeats.", "note": "This is one small glass. Its step scatters from glass to glass by 0.6 to 1.2 V, depending on the layer, so only the mean of many is a prediction. A state's shares are as the DFT code divides it among the atoms, and another division would give other shares.", "zero_of_the_shifts": "The blank only adds HfO₂ to HfO₂, which should shift nothing, yet its vacuum step lies 0.26 ± 0.05 V from that of the stack with no layer, for an unknown cause. So the zero of these shifts is unsure by about that much, and those from the blank were mostly more negative than the measured ones. This layer's mean shift is negative from the blank and positive from the stack with no layer, so the calculation doesn't show which way it moves a threshold.", "threshold_shift_of_all_cells_V": {"mean": -0.222, "standard_error": 0.069, "cells": 128, "mean_from_the_stack_with_no_layer": 0.042}, "r2SCAN": {"vacuum_step_hafnia_less_silica_eV": -1.648, "slab_gap_eV": 3.962, "highest_filled_state_shares": {"O": 0.93, "Si": 0.01, "Hf": 0.01, "Be": 0.04, "Ca": 0.0}, "lowest_empty_state_shares": {"O": 0.41, "Si": 0.0, "Hf": 0.59, "Be": 0.0, "Ca": 0.0}, "threshold_shift_V": -0.275, "largest_force_left_eV_per_angstrom": 0.097, "dopants": {"Be": {"effective_coordination_number": 3.35, "oxygen_bond_angstrom": 1.587, "share_of_its_oxygens_on_Si": 0.79, "share_of_its_oxygens_on_Hf": 0.21}, "Ca": {"effective_coordination_number": 5.22, "oxygen_bond_angstrom": 2.397, "share_of_its_oxygens_on_Si": 0.75, "share_of_its_oxygens_on_Hf": 0.42}}, "Si_O_Si_bridges": 39, "oxygens_on_one_Si": 18, "O_O_bonds": 0}, "structure_from_the_learned_potentials": {"cell_angstrom": [10.5, 10.5, 28.0], "elements": "O O O O O Si O Si O O O O Si O Si O Si O Si O O O O Si O Si Si Si O Si O O O Si O Si Si O Si Si O O Si O O Si O Si O O O O O O O Si Si O O O O Si O O O O O O Si O O Si O O O O Hf O Hf Hf Hf Hf O O O O O O O Hf O O O O O O Hf O Hf Hf O O O O O O Hf O O O O Hf O Hf O O O Hf O Hf O O O O Hf O O O O O Hf Hf Hf O O Hf Hf O O Hf O Hf Hf Hf O O O O O O Be Ca O Be Be O Be Be Ca Be", "tags": "1110100010101001100111111110100100011111110100100011001110100000010000101121112222212122212111212212111121221121212122222211221222121111121121121111111111111111", "positions_angstrom": [[4.776, 1.302, 10.584], [2.513, 7.388, 9.692], [6.586, 4.569, 13.931], [7.817, 4.798, 8.1], [1.669, 5.13, 10.856], [1.522, 1.25, 6.35], [5.402, 3.393, 7.843], [4.64, 0.647, 6.481], [1.018, 0.537, 13.269], [2.52, 8.545, 5.53], [4.018, 4.963, 9.836], [1.077, 5.396, 6.83], [4.776, 0.072, 9.532], [9.558, 6.74, 8.062], [8.636, 4.002, 6.944], [9.452, 1.042, 9.432], [2.099, 6.792, 15.609], [3.071, 0.876, 6.236], [10.462, 2.067, 8.703], [6.525, 8.179, 11.887], [2.031, 7.186, 14.08], [7.47, 6.973, 9.686], [0.522, 2.638, 16.825], [2.944, 6.072, 10.526], [9.014, 5.534, 13.108], [1.622, 0.491, 14.842], [7.099, 8.452, 10.352], [1.106, 8.886, 6.247], [9.266, 7.508, 15.136], [4.436, 5.568, 5.848], [0.708, 10.421, 5.787], [0.782, 2.917, 9.781], [4.964, 9.688, 5.847], [10.241, 6.297, 6.642], [1.336, 2.779, 5.744], [6.441, 8.692, 13.496], [6.644, 3.294, 12.942], [7.779, 3.643, 11.798], [4.124, 2.033, 11.908], [9.169, 4.519, 11.878], [3.575, 6.592, 11.926], [9.29, 5.179, 10.358], [2.011, 4.146, 6.376], [2.7, 9.136, 12.364], [1.316, 8.785, 7.874], [4.153, 4.334, 8.328], [2.643, 2.726, 11.634], [5.995, 3.208, 6.319], [0.04, 7.7, 5.864], [4.352, 5.691, 7.469], [2.281, 1.941, 15.164], [0.38, 10.488, 15.805], [7.597, 3.036, 6.213], [9.241, 5.176, 5.975], [3.23, 10.022, 9.606], [1.347, 3.567, 11.12], [9.524, 10.482, 10.69], [9.753, 3.099, 7.685], [8.444, 9.318, 10.378], [5.626, 4.54, 5.454], [3.855, 8.33, 7.768], [4.02, 8.399, 6.139], [4.667, 7.1, 5.403], [5.421, 1.825, 5.715], [1.115, 1.322, 7.895], [5.888, 9.378, 9.735], [2.792, 3.655, 7.73], [5.012, 0.698, 8.065], [2.661, 8.774, 8.791], [3.067, 4.83, 5.334], [4.09, 0.955, 13.088], [8.626, 5.834, 9.03], [2.779, 9.863, 14.831], [4.602, 9.886, 16.592], [2.302, 1.968, 22.664], [4.048, 4.788, 17.23], [3.981, 0.036, 18.298], [5.655, 8.107, 18.608], [7.552, 8.366, 22.237], [2.3, 5.779, 21.142], [0.552, 8.367, 22.24], [0.552, 3.115, 22.239], [7.552, 6.892, 20.849], [9.444, 0.747, 19.061], [0.551, 9.617, 20.655], [7.423, 9.906, 13.855], [0.552, 1.644, 20.85], [5.803, 7.22, 22.663], [0.552, 4.367, 20.657], [4.192, 6.882, 18.112], [9.3, 9.66, 22.611], [7.37, 6.452, 17.025], [2.363, 6.255, 19.028], [1.874, 5.191, 15.811], [9.301, 1.968, 22.663], [7.916, 9.325, 17.123], [4.052, 8.365, 22.241], [7.551, 1.643, 20.849], [8.037, 5.998, 14.86], [5.801, 5.779, 21.141], [4.018, 2.024, 17.452], [7.632, 1.456, 16.499], [5.704, 5.5, 19.024], [8.96, 5.956, 19.065], [2.301, 7.219, 22.666], [6.418, 3.065, 18.502], [5.801, 0.53, 21.139], [9.302, 7.218, 22.665], [5.821, 0.508, 19.048], [2.928, 8.7, 18.444], [4.05, 4.365, 20.658], [9.765, 8.892, 16.369], [7.551, 9.616, 20.654], [1.185, 7.871, 18.788], [4.05, 9.615, 20.656], [6.605, 7.22, 14.153], [2.299, 9.66, 22.614], [2.301, 0.53, 21.14], [0.552, 6.893, 20.85], [9.302, 0.531, 21.138], [5.802, 1.97, 22.664], [5.801, 4.411, 22.616], [3.605, 7.383, 16.153], [9.004, 3.061, 18.327], [7.552, 3.115, 22.24], [4.052, 1.643, 20.85], [8.412, 4.362, 16.103], [4.051, 6.892, 20.853], [7.549, 4.366, 20.656], [2.299, 4.41, 22.616], [7.596, 1.36, 18.465], [9.302, 5.78, 21.141], [7.624, 7.871, 18.425], [1.069, 7.597, 16.688], [4.923, 9.106, 13.989], [2.442, 3.421, 16.526], [4.48, 3.604, 18.702], [9.301, 4.409, 22.613], [2.077, 0.773, 19.013], [9.188, 2.563, 15.998], [5.802, 9.661, 22.613], [0.572, 2.281, 18.814], [7.705, 4.718, 18.198], [4.052, 3.115, 22.241], [5.147, 3.307, 12.221], [0.496, 9.921, 10.921], [6.867, 1.852, 13.56], [2.195, 3.435, 18.584], [9.805, 8.359, 18.35], [9.071, 0.761, 12.066], [1.441, 9.963, 12.103], [5.681, 0.744, 15.145], [0.017, 3.552, 12.111], [10.178, 1.307, 13.048], [3.92, 8.956, 15.548], [9.332, 1.766, 14.223], [2.718, 7.653, 12.815], [3.631, 9.94, 13.365], [5.657, 5.953, 12.361], [8.049, 0.823, 13.371]]}, "structure_after_r2SCAN": {"cell_angstrom": [10.5, 10.5, 28.0], "elements": "O O O O O Si O Si O O O O Si O Si O Si O Si O O O O Si O Si Si Si O Si O O O Si O Si Si O Si Si O O Si O O Si O Si O O O O O O O Si Si O O O O Si O O O O O O Si O O Si O O O O Hf O Hf Hf Hf Hf O O O O O O O Hf O O O O O O Hf O Hf Hf O O O O O O Hf O O O O Hf O Hf O O O Hf O Hf O O O O Hf O O O O O Hf Hf Hf O O Hf Hf O O Hf O Hf Hf Hf O O O O O O Be Ca O Be Be O Be Be Ca Be", "tags": "1110100010101001100111111110100100011111110100100011001110100000010000101121112222212122212111212212111121221121212122222211221222121111121121121111111111111111", "positions_angstrom": [[4.818, 1.313, 10.536], [2.527, 7.377, 9.68], [6.656, 4.51, 13.91], [7.817, 4.798, 8.1], [1.715, 5.114, 10.821], [1.522, 1.25, 6.35], [5.402, 3.393, 7.843], [4.64, 0.647, 6.481], [1.073, 0.362, 13.147], [2.52, 8.545, 5.53], [4.058, 4.948, 9.83], [1.077, 5.396, 6.83], [4.785, 0.06, 9.517], [9.558, 6.74, 8.062], [8.636, 4.002, 6.944], [9.44, 1.022, 9.373], [2.226, 6.657, 15.387], [3.071, 0.876, 6.236], [10.462, 2.067, 8.703], [6.647, 8.1, 11.825], [2.033, 7.134, 13.897], [7.439, 6.927, 9.628], [0.743, 2.569, 16.628], [2.984, 6.057, 10.492], [9.067, 5.534, 13.066], [1.738, 0.361, 14.691], [7.113, 8.411, 10.277], [1.106, 8.886, 6.247], [9.307, 7.507, 15.083], [4.436, 5.568, 5.848], [0.708, 10.421, 5.787], [0.789, 2.886, 9.796], [4.964, 9.688, 5.847], [10.241, 6.297, 6.642], [1.336, 2.779, 5.744], [6.52, 8.612, 13.417], [6.707, 3.253, 12.898], [7.833, 3.632, 11.758], [4.171, 2.017, 11.864], [9.222, 4.516, 11.846], [3.663, 6.564, 11.867], [9.322, 5.191, 10.339], [2.011, 4.146, 6.376], [2.766, 9.087, 12.208], [1.316, 8.785, 7.874], [4.153, 4.334, 8.328], [2.689, 2.713, 11.612], [5.995, 3.208, 6.319], [0.04, 7.7, 5.864], [4.352, 5.691, 7.469], [2.404, 1.824, 14.918], [0.519, 10.412, 15.712], [7.597, 3.036, 6.213], [9.241, 5.176, 5.975], [3.233, 10.031, 9.589], [1.384, 3.557, 11.113], [9.546, 10.392, 10.557], [9.753, 3.099, 7.685], [8.472, 9.244, 10.187], [5.626, 4.54, 5.454], [3.855, 8.33, 7.768], [4.02, 8.399, 6.139], [4.667, 7.1, 5.403], [5.421, 1.825, 5.715], [1.115, 1.322, 7.895], [5.876, 9.354, 9.74], [2.792, 3.655, 7.73], [5.012, 0.698, 8.065], [2.661, 8.774, 8.791], [3.067, 4.83, 5.334], [4.161, 0.89, 13.0], [8.626, 5.834, 9.03], [2.908, 9.753, 14.716], [4.886, 9.558, 16.348], [2.59, 1.57, 22.38], [4.309, 4.509, 16.94], [4.239, -0.326, 18.043], [5.843, 7.785, 18.449], [7.84, 7.967, 21.953], [2.588, 5.381, 20.857], [0.839, 7.968, 21.955], [0.84, 2.717, 21.955], [7.84, 6.494, 20.565], [9.779, 0.391, 18.785], [0.839, 9.219, 20.37], [7.454, 9.845, 13.793], [0.84, 1.246, 20.565], [6.091, 6.822, 22.379], [0.84, 3.969, 20.372], [4.416, 6.572, 17.819], [9.587, 9.261, 22.326], [7.573, 6.257, 16.926], [2.618, 5.921, 18.74], [2.034, 5.055, 15.586], [9.588, 1.57, 22.378], [8.107, 9.286, 17.246], [4.34, 7.967, 21.956], [7.838, 1.244, 20.564], [8.115, 5.931, 14.833], [6.089, 5.381, 20.857], [4.333, 1.696, 17.083], [7.831, 1.238, 16.222], [5.964, 5.134, 18.756], [9.312, 5.52, 18.824], [2.589, 6.82, 22.381], [6.677, 2.688, 18.227], [6.088, 0.132, 20.854], [9.589, 6.82, 22.38], [6.069, 0.153, 18.788], [3.154, 8.359, 18.199], [4.337, 3.967, 20.374], [9.925, 8.794, 16.322], [7.839, 9.218, 20.369], [1.402, 7.535, 18.57], [4.337, 9.217, 20.372], [6.69, 7.159, 14.115], [2.587, 9.262, 22.329], [2.589, 0.132, 20.855], [0.84, 6.495, 20.566], [9.589, 0.132, 20.854], [6.089, 1.571, 22.38], [6.089, 4.013, 22.331], [3.766, 7.163, 15.874], [9.226, 2.67, 18.073], [7.839, 2.716, 21.955], [4.34, 1.245, 20.566], [8.588, 4.183, 15.935], [4.339, 6.494, 20.569], [7.837, 3.968, 20.372], [2.586, 4.012, 22.332], [7.874, 0.896, 18.143], [9.59, 5.381, 20.856], [7.821, 7.636, 18.365], [1.227, 7.454, 16.487], [4.951, 8.941, 13.768], [2.637, 3.282, 16.266], [4.761, 3.249, 18.38], [9.589, 4.01, 22.328], [2.362, 0.437, 18.728], [9.384, 2.4, 15.839], [6.09, 9.262, 22.328], [0.852, 1.971, 18.553], [7.941, 4.379, 18.006], [4.339, 2.716, 21.956], [5.191, 3.286, 12.205], [0.532, 9.844, 10.764], [6.915, 1.79, 13.46], [2.528, 3.084, 18.322], [9.98, 8.003, 18.209], [9.089, 0.598, 11.961], [1.489, 9.865, 11.941], [5.63, 0.796, 15.083], [0.069, 3.583, 12.102], [10.215, 1.064, 12.934], [4.108, 8.754, 15.276], [9.418, 1.644, 14.053], [2.787, 7.624, 12.685], [3.716, 9.866, 13.204], [5.728, 5.902, 12.325], [8.076, 0.739, 13.294]]}, "run_times": ["melt and quench of 2 cells with the learned potential PET-MAD, 64 runs (160 atoms): 3,147 to 11,234 s each on 4 vCPUs (AMD EPYC, Intel Xeon).", "r²SCAN relaxation, 128 runs (160 atoms): 100 to 1,109 s each on 16 vCPUs (AMD EPYC, Intel Xeon).", "HSE06 single point, 4 runs (160 atoms): 388 to 697 s each on 16 vCPUs (AMD EPYC, Intel Xeon)."]}